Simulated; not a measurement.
{"formula": "Rh2O3", "space_group": "R-3c", "property": "relaxed structure and ground state", "method": {"name": "BLYP", "program": "dft", "in_general": "The crystal is relaxed with density functional theory in a plane-wave PAW code, using BLYP, a GGA functional, with spin. DFT starts from a learned potential's guess (PET-MAD or PET-OMat) where that lies near the starting structure, and from the starting structure too where the guess goes far. A few collinear magnetic orders are tried wherever a moment survives, and the relaxation keeps the starting symmetry unless such an order lowers it. All this is at 0 K, for perfectly ordered crystals, without zero-point energy, spin–orbit coupling, a Hubbard U or long-range dispersion forces."}, "values": {"volume_Å3_per_atom": 11.3, "density_g_per_cm3": 7.46, "formation_energy_eV_per_atom": -0.773, "band_gap_eV": 0.55, "least_direct_gap_eV": 0.82, "magnetic_order": "none"}, "structure": {"cell": {"a": 5.249, "c": 14.214}, "sites": [["Rh", "12c", 0, 0, 0.1506], ["O", "18e", 0.2994, 0, 0.25]], "relaxed_in": "BLYP", "starting_structure": "a calculated one from the Materials Project", "before_relaxation": {"space_group": "R-3c", "cell": {"a": 5.143, "c": 13.887}, "sites": [["Rh", "12c", 0, 0, 0.1508], ["O", "18e", 0.2999, 0, 0.25]]}}, "notes_on_the_results": {"notes": ["Relaxed Rh₂O₃: space group R-3c, 10 atoms in the primitive cell, 11.30 Å³ per atom, 7.46 g/cm³", "Neighbours: Rh has 6 O (3 at 2.08 and 3 at 2.11 Å) [RhO₆ octahedron, angles 80 to 101°]. O has 4 Rh (2 at 2.08 and 2 at 2.11 Å). The shortest Rh–Rh distance is 2.82 Å.", "Formation energy: −0.773 eV per atom, from fcc Rh (space group Fm-3m) and O₂ molecules.", "Magnetism: no moments survive from a start with parallel spins.", "Band gap (BLYP): 0.55 eV, indirect, from Γ to the zone-boundary point k = (0, 0.5, 1). The least direct gap is 0.82 eV, at a point near k = (0, 0.17, 0.2). Here k is in the reciprocal axes of the conventional cell."]}, "run_times": {"this_calculation": ["BLYP single point, 3 runs (10 atoms): from 4 s (7×7×7 k-mesh) to 6 s (108 k-points, spin-polarised) on 4 vCPUs (Intel Xeon), summing to 15 s.", "BLYP relaxation (10 atoms, 6×6×6 k-mesh, 8 steps): 18 s on 4 vCPUs (AMD EPYC).", "BLYP single point with band energies, 3 runs (10 atoms, 6×6×6 k-mesh): from 4 s (bands at 21 k-points) to 10 s (bands at 112 k-points) on 4 vCPUs (Intel Xeon), summing to 19 s.", "Together these used 3.5 vCPU-minutes."]}}